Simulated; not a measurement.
{"formula": "FeS2", "space_group": "Pa-3", "property": "relaxed structure and ground state", "method": {"name": "optB88-vdW", "program": "VASP 6.6.1", "in_general": "The crystal is relaxed with density functional theory in VASP, a plane-wave PAW code, using optB88-vdW, a nonlocal van der Waals functional, with spin. DFT starts from a learned potential's guess (PET-MAD or PET-OMat) where that lies near the starting structure, and from the starting structure too where the guess goes far. A few collinear magnetic orders are tried wherever a moment survives, and the relaxation keeps the starting symmetry unless such an order lowers it. All this is at 0 K, for perfectly ordered crystals, without zero-point energy, spin–orbit coupling or a Hubbard U. VASP gives the energies, forces and stresses, and our own optimiser moves the atoms and the cell, with the stress corrected for the finite cutoff."}, "structure": {"cell": {"a": 5.432}, "sites": [["Fe", "4a", 0, 0, 0], ["S", "8c", 0.3824, 0.3824, 0.3824]], "relaxed_in": "optB88-vdW", "starting_structure": "a measured one from the Crystallography Open Database", "before_relaxation": {"space_group": "Pa-3", "cell": {"a": 5.418}, "sites": [["Fe", "4a", 0, 0, 0], ["S", "8c", 0.3848, 0.3848, 0.3848]]}}, "values": {"volume_Å3_per_atom": 13.35, "density_g_per_cm3": 4.97, "formation_energy_eV_per_atom": -0.629, "band_gap_eV": 0.44, "least_direct_gap_eV": 0.51, "magnetic_order": "none"}, "measured": ["Measured at 295 K: a = 5.418 Å (Zuñiga-Puelles et al., Dalton Transactions, 2019; COD 7700358). The relaxed volume is 0.8% larger. In the measured cell, the relaxed fractional coordinates put every atom within 0.03 Å of its measured place."], "notes_on_the_results": {"notes": ["Relaxed FeS₂: space group Pa-3, 12 atoms in the primitive cell, 13.35 Å³ per atom, 4.97 g/cm³", "Neighbours: Fe has 6 S at 2.27 Å [FeS₆ octahedron, angles 85 to 95°]. S has 1 S at 2.21 Å and 3 Fe at 2.27 Å. The shortest Fe–Fe distance is 3.84 Å.", "Formation energy: −0.629 eV per atom, from ferromagnetic bcc Fe (space group Im-3m) and orthorhombic S₈ (space group Fddd).", "Magnetism: no moments. No lower state came from starting with parallel or opposed spins.", "Band gap (optB88-vdW): 0.44 eV, indirect, from a point near k = (0.43, 0, 0) to Γ. The least direct gap is 0.51 eV, at Γ. Here k is in the reciprocal axes of the conventional cell."]}, "run_times": {"this_calculation": ["VASP, optB88-vdW single point, 6 runs (12 atoms): from 19 s (54 k-points, light settings) to 4.1 min (128 k-points, spin-polarised, light settings) on 16 vCPUs, summing to 9.1 min.", "VASP, optB88-vdW single point, 3 runs (24 atoms, spin-polarised, light settings): from 4.8 min (4×4×4 k-mesh) to 7.2 min (64 k-points) on 32 vCPUs, summing to 18 min.", "The learned potential PET-OMat, finite-difference Hessian to precondition DFT's relaxation (12 atoms): 11 s on 4 vCPUs (AMD EPYC).", "VASP, optB88-vdW relaxation (12 atoms, 54 k-points, 3 steps): 54 s on 16 vCPUs (AMD EPYC).", "VASP, optB88-vdW single point with band energies (12 atoms, 128 k-points, bands at 78 k-points): 94 s on 16 vCPUs (AMD EPYC).", "Together these used 13 vCPU-hours."]}}